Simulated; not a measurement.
{"formula": "Ca2Au7Al3", "space_group": "P2/m", "property": "Bader charges", "method": {"name": "r²SCAN, with Bader's analysis of the density", "program": "our DFT code", "known_error": "In our tests on over 100 crystals, our DFT code's and VASP's mean charges of an element differed by 0.01 e in the median, and by about 0.3 e at most, in perchlorates, where our DFT code's match a calculation with all the electrons."}, "notes": ["Sites are numbered by element in the order of the structure's list, and are given only where an element's atoms differ by 0.05 e or more.", "A Bader charge is not an oxidation state: in a salt it's usually smaller, and in an alloy it also counts how the atoms share the space.", "Our own script averages the atoms' charges, and gives any maximum of the density on a bond between two like atoms of a non-metal or metalloid to those atoms.", "Electrons between the atoms, as in an electride, count as an atom's unless the density has a maximum there.", "The values leave out spin–orbit coupling."], "structure": {"cell": {"a": 5.732, "b": 4.444, "c": 9.223, "beta": 90.12}, "sites": [["Ca", "2m", 0.2334, 0, 0.7557], ["Au", "1b", 0, 0.5, 0], ["Au", "1e", 0.5, 0.5, 0], ["Au", "1f", 0, 0.5, 0.5], ["Au", "2m", 0.2559, 0, 0.1012], ["Au", "2m", 0.2902, 0, 0.4108], ["Al", "1h", 0.5, 0.5, 0.5], ["Al", "2n", 0.2355, 0.5, 0.2485]], "relaxed_in": "r²SCAN", "starting_structure": "a calculated one, made by putting other elements into a structure from the Materials Project or the Crystallography Open Database and relaxing it with the learned potential PET-OMat"}, "values": {"mean_charges_e": {"Ca": 1.48, "Au": -1.1, "Al": 1.59}, "charges_of_unlike_sites_e": {"Au1": -0.86, "Au2": -0.68, "Au3": -1.29, "Au4": -0.95, "Au5": -1.5, "Al1": 1.39, "Al2": 1.69}, "mean_basin_volumes_Å3": {"Ca": 14.2, "Au": 25.2, "Al": 10.0}}, "ground_state": {"method": "r²SCAN", "program": "our DFT code", "energy_above_hull_meV_per_atom": 62, "magnetic_order": "none"}, "run_times": {"this_property": ["Our DFT code, r²SCAN single point with Bader charges (12 atoms, 378 k-points): 20 s on 16 vCPUs (AMD EPYC)."]}}